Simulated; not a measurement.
{"formula": "Y2MgAu3", "space_group": "P-3m1", "property": "plasma frequency and Fermi velocity", "method": {"name": "r²SCAN", "program": "The DFT code and BoltzTraP2 26.3.1", "known_error": "In our tests on 28 metals, its plasma frequencies missed the measured ones by 13% in the median and were mostly too high, most of all in the magnets Fe and FeSn, at 1.7 and 2.6 times the measured."}, "notes": ["BoltzTraP2 interpolated the bands from 1593 irreducible k-points. The sums over the Fermi surface are at 300 K, without spin–orbit coupling. The plasma frequency is Drude's, unscreened. All electrons are taken to have one mean free path λ, which isn't calculated. Correlations that make electrons heavier are left out."], "structure": {"cell": {"a": 4.951, "c": 12.132}, "sites": [["Y", "1a", 0, 0, 0], ["Y", "1b", 0, 0, 0.5], ["Y", "2d", "1/3", "2/3", 0.181], ["Mg", "2d", "1/3", "2/3", 0.664], ["Au", "2c", 0, 0, 0.2511], ["Au", "2d", "1/3", "2/3", 0.4267], ["Au", "2d", "1/3", "2/3", 0.9222]], "relaxed_in": "r²SCAN", "starting_structure": "a calculated one from the Alexandria database"}, "values": {"plasma_frequency_eV": 4.1, "rms_fermi_velocity_1e5_m_per_s": 5.46, "resistivity_times_mean_free_path_1e-16_ohm_m2": 17.0, "lowest_plasma_frequency_eV": 4.02, "highest_plasma_frequency_eV": 4.14, "resistivity_times_mean_free_path_along_best_axis_1e-16_ohm_m2": 16.6, "resistivity_times_mean_free_path_along_worst_axis_1e-16_ohm_m2": 17.8}, "ground_state": {"method": "r²SCAN", "program": "dft", "energy_above_hull_meV_per_atom": 25, "magnetic_order": "none"}, "notes_on_the_results": {"notes": ["The plasma frequency is 4.14 eV in the ab plane and 4.02 along c, with a root mean square of 4.10. On their own k-mesh, these sums have 0.46 states per eV and atom at the Fermi level.", "The resistivity times λ is 16.6 × 10⁻¹⁶ Ω m² in the ab plane and 17.8 along c, with a harmonic mean of 17.0."]}, "run_times": {"this_property": ["r²SCAN single point with band energies, 10 runs (12 atoms, 243 k-points): from 8 s (bands at 50 k-points) to 36 s (bands at 796 k-points) on 16 vCPUs (AMD EPYC), summing to 3.7 min.", "BoltzTraP2, band interpolation and Boltzmann transport, 5 runs (12 atoms, 6 bands): from 4 s (50 irreducible k-points) to 18 s (1,593 irreducible k-points) on 4 vCPUs (AMD EPYC), summing to 39 s.", "Together these used 61 vCPU-minutes."]}}